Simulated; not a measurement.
{"formula": "K2NaMgBr5", "space_group": "Cmc2_1", "property": "relaxed structure and formation energy", "method": {"name": "r²SCAN+rVV10", "program": "dft"}, "notes": ["A learned potential took the relaxation's first steps, and DFT finished it. No distortion of lower symmetry was looked for, except any that an order of spins or orbitals brings, so the crystal may be unstable against one.", "The hull is built from a list of measured and predicted phases of these elements, in the same method. Most of those were relaxed by a learned potential and then loosely by DFT, which in a few left the potential's cell as it was.", "A label such as K1 counts that element's sites, in the structure's order.", "The formation energy is relative to bcc K, bcc Na, hcp Mg and solid Br₂.", "Our list of phases has no other structure of this formula, so none was compared.", "The gap of a halide in r²SCAN+rVV10 is typically 25 to 35% too narrow, by our tests."], "structure": {"cell": {"a": 4.317, "b": 18.042, "c": 13.706}, "sites": [["K", "4a", 0, 0.1096, 0], ["K", "4a", 0, 0.1522, 0.3787], ["Na", "4a", 0, 0.2131, 0.6687], ["Mg", "4a", 0, 0.4739, 0.2456], ["Br", "4a", 0, 0.0471, 0.6473], ["Br", "4a", 0, 0.2822, 0.0298], ["Br", "4a", 0, 0.3316, 0.31], ["Br", "4a", 0, 0.3791, 0.6906], ["Br", "4a", 0, 0.4848, 0.9202]], "relaxed_in": "r²SCAN+rVV10", "before_relaxation": {"source": "a calculated one from the Alexandria database", "space_group": "Cmc2_1", "cell": {"a": 4.448, "b": 18.33, "c": 14.261}, "sites": [["K", "4a", 0, 0.1074, 0], ["K", "4a", 0, 0.1525, 0.3715], ["Na", "4a", 0, 0.213, 0.6554], ["Mg", "4a", 0, 0.4723, 0.2394], ["Br", "4a", 0, 0.046, 0.6453], ["Br", "4a", 0, 0.2807, 0.0195], ["Br", "4a", 0, 0.3306, 0.2931], ["Br", "4a", 0, 0.3813, 0.6871], ["Br", "4a", 0, 0.4883, 0.9097]]}}, "values": {"formation_energy_eV_per_atom": -1.831, "energy_above_hull_meV_per_atom": 30, "cohesive_energy_eV_per_atom": 3.19, "band_gap_eV": 4.55, "gap_is_direct": false, "least_direct_gap_eV": 4.57, "density_g_per_cm3": 3.27, "volume_Å3_per_atom": 29.66, "magnetic_order": "none", "dimensions_of_bonding": 3, "is_polar": true, "nearest_neighbours_Å": {"Mg–Br": 2.51, "Na–Br": 2.88, "K–Br": 3.14}, "neighbours": {"K1": "8 Br at 3.14 to 3.55 Å", "K2": "7 Br at 3.22 to 3.41 Å", "Na": "6 Br (2 at 2.88 and 4 at 3.01 Å) [NaBr₆ octahedron, angles 78 to 102°]", "Mg": "5 Br at 2.51 to 2.76 Å [MgBr₅ trigonal bipyramid]", "Br1": "2 Mg at 2.57 Å (114° apart), 1 Na at 3.01 Å and 1 K at 3.47 Å", "Br2": "2 Na at 2.88 Å and 3 K (1 at 3.14 and 2 at 3.22 Å)", "Br3": "1 Mg at 2.72 Å, 2 Na at 3.01 Å and 3 K (1 at 3.37 and 2 at 3.55 Å)", "Br4": "1 Mg at 2.76 Å, 1 Na at 3.01 Å and 4 K (2 at 3.40 and 2 at 3.41 Å)", "Br5": "1 Mg at 2.51 Å and 4 K (2 at 3.31 and 2 at 3.33 Å)"}, "lowest_mixture_of_other_formulas": [{"formula": "KMgBr3", "space_group": "Pnma", "share_of_atoms": 0.556, "formation_energy_eV_per_atom": -1.839, "structure_is_from": "Alexandria"}, {"formula": "KBr", "space_group": "Fm-3m", "share_of_atoms": 0.222, "formation_energy_eV_per_atom": -1.979, "structure_is_from": "the Materials Project"}, {"formula": "NaBr", "space_group": "Fm-3m", "share_of_atoms": 0.222, "formation_energy_eV_per_atom": -1.8, "structure_is_from": "the Materials Project"}], "energy_above_that_mixture_meV_per_atom": 30}, "notes_on_the_results": {"notes": ["Through its 6 Br, Na shares edges with 2 Na and 2 Mg, and a corner with 1 Mg. Through its 5 Br, Mg shares edges with 2 Na, and corners with 1 Na and 2 Mg (Mg–Br–Mg 114°). That count leaves out K.", "No moments survive from a start with parallel spins.", "The band gap is indirect, from a point near k = (0, 0.67, 0) to Γ. At their nearest, the two edges' k-points lie 0.23 Å⁻¹ apart. The least direct gap lies at Γ. Here k is in the reciprocal axes of the conventional cell."], "on_the_method": {"known_error": "On compounds with a large volume per atom in our tests, it missed measured formation enthalpies by 0.06 eV per atom and volumes by 1.7% on average. Its competing phases and elements may have used any of our builds. Put on one zero, their energies agreed within 0.13 meV per atom in nine of ten, but about one magnetic run in fifty ended in another state."}}, "run_times": {"relaxation_and_ground_state": ["The learned potential PET-MAD, first guess at the structure, which DFT may not use (18 atoms): 16 s on 4 vCPUs (AMD EPYC).", "r²SCAN+rVV10 single point (18 atoms, 20 k-points, spin-polarised): 28 s on 4 vCPUs (Intel Xeon).", "r²SCAN+rVV10 single point (18 atoms, 80 k-points): 15 s on 16 vCPUs (Intel Xeon).", "r²SCAN+rVV10 relaxation (18 atoms, 20 k-points, 5 steps): 19 s on 16 vCPUs (Intel Xeon).", "r²SCAN+rVV10 single point with band energies, 2 runs (18 atoms, 20 k-points): 9 s (bands at 15 k-points) and 46 s (bands at 55 k-points) on 16 vCPUs (Intel Xeon).", "Together these used 27 vCPU-minutes."]}}